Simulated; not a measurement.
{"formula": "PbSnCl6", "space_group": "R-3", "property": "Bader charges", "method": {"name": "r²SCAN+rVV10, with Bader's analysis of the density", "program": "our DFT code", "known_error": "In our tests on over 100 crystals, our DFT code's and VASP's mean charges of an element differed by 0.01 e in the median, and by about 0.3 e at most, in perchlorates, where our DFT code's match a calculation with all the electrons."}, "notes": ["A Bader charge is not an oxidation state: in a salt it's usually smaller, and in an alloy it also counts how the atoms share the space.", "Our own script averages the atoms' charges, and gives any maximum of the density on a bond between two like atoms of a non-metal or metalloid to those atoms.", "The values leave out spin–orbit coupling.", "The remaining notes are on the crystal's structure and ground state.", "Without spin–orbit coupling, the gap in r²SCAN+rVV10 of a halide of Tl or Pb is typically about 10% too narrow."], "values": {"mean_charges_e": {"Pb": 1.38, "Sn": 2.15, "Cl": -0.59}, "mean_basin_volumes_Å3": {"Pb": 24.6, "Sn": 12.5, "Cl": 30.0}}, "structure": {"cell": {"a": 6.459, "c": 18.052}, "sites": [["Pb", "3a", 0, 0, 0], ["Sn", "3b", 0, 0, 0.5], ["Cl", "18f", 0.004, 0.3768, 0.0893]], "relaxed_in": "r²SCAN+rVV10", "starting_structure": "a calculated one from the Alexandria database"}, "ground_state": {"method": "r²SCAN+rVV10", "program": "our DFT code", "energy_above_hull_meV_per_atom": 11, "magnetic_order": "none"}, "run_times": {"this_property": ["Our DFT code, r²SCAN+rVV10 single point with Bader charges (8 atoms, 200 k-points): 28 s on 4 vCPUs (Intel Xeon)."]}}